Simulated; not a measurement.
{"formula": "YIrB", "space_group": "P-6m2", "property": "electric field gradients and quadrupole couplings", "method": {"name": "r²SCAN", "program": "dft", "known_error": "These runs use's own PAW data, which differ from the ground state's."}, "notes": ["The gradients are for atoms at rest. Vzz is the tensor's principal value of largest size. A coupling is the size of eQVzz/h, for the isotope's tabulated quadrupole moment Q (Stone, IAEA, INDC(NDS)-0833, 2021).", "Spin–orbit coupling is left out, which can move the gradients at and beside Ir. In our tests it moved some heavy elements' by next to nothing, and Bi's in Bi₂Se₃ by over half."], "caution": "Some of these results are doubtful; see the notes after them.", "values": {"sites": {"Y": {"Vzz_1e21_V_per_m2": -6.97, "asymmetry": 0.0}, "Ir": {"Vzz_1e21_V_per_m2": -7.79, "asymmetry": 0.0, "Vzz_axis": "along c", "isotope": "191Ir", "quadrupole_coupling_size_MHz": 154, "highest_NQR_line_MHz": 76.8}, "B": {"Vzz_1e21_V_per_m2": 1.28, "asymmetry": 0.0, "isotope": "11B", "quadrupole_coupling_size_MHz": 1.26, "highest_NQR_line_MHz": 0.629}}}, "structure": {"cell": {"a": 3.652, "c": 4.311}, "sites": [["Y", "1a", 0, 0, 0], ["Ir", "1d", "1/3", "2/3", 0.5], ["B", "1f", "2/3", "1/3", 0.5]], "relaxed_in": "r²SCAN", "starting_structure": "a calculated one from the Alexandria database"}, "ground_state": {"method": "r²SCAN", "program": "dft", "energy_above_hull_meV_per_atom": 75, "magnetic_order": "none"}, "notes_on_the_results": {"notes": ["By Löwdin's projections in the DFT code, Ir's d orbitals hold 7.90 electrons, and dxy + dx²−y² − (dxz + dyz)/2 − dz² is −0.29, with z along the axis of Vzz. These counts move charge from anions to cations, so they compare only between sites with like neighbours, and to about 0.03 electron. A positive imbalance makes Vzz more positive, but uneven p orbitals, which aren't counted, often outweigh it.", "The gradient at Ir is less sure than the known error says.", "At Y and B, a coarser mesh of k-points may change the gradient by up to a quarter, or by 0.04 × 10²¹ V/m² where it is small."]}, "run_times": {"this_property": ["r²SCAN single point with electric field gradients (3 atoms, 24,986 k-points): 37 s on 4 vCPUs (Intel Xeon).", "r²SCAN single point with electric field gradients on a coarser k-mesh as a check (3 atoms, 9,196 k-points): 33 s on 4 vCPUs (Intel Xeon).", "r²SCAN single point (3 atoms, 4,860 k-points): 9 s on 4 vCPUs (AMD EPYC).", "Together these used 5.3 vCPU-minutes."]}}